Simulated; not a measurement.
{"material": "amorphous Bi₅₈Al₃₄Nb₈ oxide", "family": "optical oxide films and glasses", "design": {"base": "Bi", "second": "Nb", "second_percent": 8, "third": "Al", "third_percent": 34, "fourth": null, "fourth_percent": 0}, "nominal_atomic_percent": {"Al": 13.18, "Bi": 22.48, "Nb": 3.1, "O": 61.24}, "method": "One cell of this glass, which learned potentials quenched from the melt and DFT then relaxed. One cell's values scatter about the glass's. Springs kept the hot anions from pairing. So fast a quench leaves more disorder than a real glass has, and the composition may really crystallise or unmix. VASP then calculated the cells in r²SCAN+rVV10 at one k-point, without spin. A cell counts as relaxed if no force is over 0.15 eV/Å. A learned potential proposes how the ions follow a strain or a field, and directions in which it slides are pinned. That can leave one cell's modulus a fifth too high. The moduli are Voigt's averages, an upper bound. Neighbours are counted within 1.32 times the cation's usual distance to its three nearest anions, and their means are over the cations. The mean bond length averages each kind of bond's median. The formation energy is from the elements' crystals and molecules, whose runs had their own cutoff and k-meshes, with no correction. The electrons' responses are plain r²SCAN's. ε∞ and the Born charges are from our DFT code, by perturbation theory on a 3×3×3 mesh, and the ions' part of κ from its r²SCAN+rVV10 forces at one k-point. For the charges and the ions' part, our DFT code first relaxed each cell's atoms and volume again, in r²SCAN+rVV10. ε∞, the other values and any relaxed structure shown are of the cells as VASP had relaxed them. The spectrum is VASP's, of independent electrons on a 2×2×2 mesh, with the empty bands raised by HSE06's shift. Tauc's line is fitted where α is 30,000 to 200,000 per cm, and no gap is given where it ends well below the cells' lowest transitions. The index is at 633 nm, from our DFT code's ε∞, with that spectrum's dispersion.", "check_against_measurements": {"summary": "Against measurements on dense films and bulk glasses of oxides and oxynitrides, this method's mean error, and its root-mean-square error in a change, were: density 1% low and 5% (45 cases); Young's modulus 18% low and 21% (29 cases); index 1% high and 3% (34 cases); dielectric constant κ 3% low and 37% (76 cases); Tauc gap 13% low and 23% (31 cases, and 1 with no value). Over amorphous materials of all sorts, they were 1% high and 2% for 50 bond lengths, and 1% high and 13% for 53 coordination numbers. No formation energy or thermal conductivity was compared. Those cases had ε∞, the Born charges and the forces from VASP, so the index and κ with our DFT code's haven't been compared with measurements.", "properties": {"density": {"bar": "met", "least_change_taken_as_resolved": "12%"}, "Young's modulus": {"bar": "missed, with an error in a change of 21% (23% among films), against a bar of 11% and 64% for predicting no change", "least_change_taken_as_resolved": "26%"}, "refractive index": {"bar": "missed, with an error in a change of 4.1% among films, against a bar of 3.5% and 19% for predicting no change", "least_change_taken_as_resolved": "7%"}, "dielectric constant κ": {"bar": "missed, with an error in a change of 37% (45% among films), against a bar of 15% and 90% for predicting no change", "least_change_taken_as_resolved": "57%"}, "Tauc gap": {"bar": "missed, with an error in a change of 23%, against a bar of 9% and 39% for predicting no change", "least_change_taken_as_resolved": "26%"}, "mean bond length": {"bar": "missed, with an error in a change of 2.7% among films, against a bar of 2% and 22% for predicting no change", "least_change_taken_as_resolved": "4%"}, "mean coordination number": {"bar": "missed, with an error in a change of 13% (15% among films), against a bar of 10% and 69% for predicting no change", "least_change_taken_as_resolved": "17%"}}}, "atoms_in_the_cell": {"Al": 13, "Bi": 22, "Nb": 3, "O": 60}, "density_g_per_cm3": 6.915, "youngs_modulus_gpa": 67.242, "mean_coordination": 4.947, "mean_bond_length_angstrom": 2.116, "formation_energy_ev_per_atom": -2.116, "static_dielectric_constant": 21.485, "refractive_index": 2.207, "tauc_gap_ev": 3.524, "bulk_modulus_gpa": 50.82, "shear_modulus_gpa": 26.277, "electronic_dielectric_constant": 4.585, "hse06_gap_between_levels_at_gamma_ev": 3.521, "failures": [], "structure_from_the_learned_potential": {"cubic_cell_side_angstrom": 11.524, "positions_angstrom": {"Al": [[2.059, 10.221, 7.387], [1.643, 3.33, 4.199], [10.527, 2.441, 5.724], [2.136, 0.871, 0.304], [7.99, 4.247, 2.044], [1.644, 8.318, 9.902], [4.194, 8.14, 6.537], [3.354, 5.35, 2.627], [9.214, 5.006, 10.633], [5.106, 10.991, 7.008], [0.315, 11.208, 4.899], [6.471, 5.05, 10.775], [10.696, 2.743, 9.032]], "Bi": [[2.273, 1.79, 6.825], [0.677, 5.414, 7.61], [10.113, 11.029, 11.127], [9.172, 7.634, 1.426], [4.429, 7.991, 0.984], [9.915, 5.291, 4.354], [0.604, 6.244, 0.608], [1.389, 7.951, 4.719], [4.005, 6.353, 9.364], [6.237, 11.114, 0.915], [6.246, 6.564, 4.211], [7.891, 4.454, 7.695], [6.538, 2.251, 4.548], [3.375, 0.074, 3.558], [4.864, 2.587, 1.423], [5.389, 1.901, 9.384], [9.418, 11.094, 2.926], [8.636, 0.652, 8.137], [6.822, 9.178, 9.202], [2.274, 3.554, 10.641], [1.224, 9.5, 1.699], [9.501, 8.547, 6.089]], "Nb": [[6.808, 10.137, 4.826], [4.362, 4.66, 6.229], [10.951, 2.837, 1.436]], "O": [[9.775, 4.258, 9.041], [1.075, 11.356, 6.466], [10.431, 1.06, 1.32], [8.592, 10.403, 9.54], [0.872, 3.194, 9.034], [4.965, 6.1, 2.636], [6.034, 9.428, 11.218], [2.414, 6.699, 1.894], [3.442, 11.402, 7.348], [9.873, 6.563, 11.231], [5.11, 9.521, 6.019], [7.693, 5.455, 9.565], [2.513, 8.785, 6.382], [2.856, 4.612, 4.174], [8.31, 11.014, 0.985], [6.392, 1.057, 10.969], [7.625, 9.52, 6.547], [3.145, 1.036, 1.715], [11.384, 9.443, 4.928], [10.573, 0.902, 4.86], [8.642, 9.31, 4.241], [4.799, 1.828, 3.492], [1.231, 11.109, 3.391], [6.006, 10.995, 8.504], [1.459, 9.666, 8.873], [4.349, 6.699, 5.575], [9.507, 3.5, 2.481], [8.792, 6.585, 5.673], [5.85, 4.542, 4.952], [1.464, 6.726, 9.1], [2.685, 5.007, 7.152], [4.237, 2.785, 6.373], [10.94, 6.826, 2.273], [8.143, 5.721, 3.022], [10.287, 9.485, 1.483], [3.198, 1.64, 10.574], [10.493, 3.953, 11.511], [0.51, 3.401, 5.586], [7.827, 4.67, 0.355], [9.202, 3.58, 5.414], [2.257, 1.706, 4.677], [1.158, 10.979, 0.225], [7.372, 2.446, 8.398], [4.654, 7.96, 8.208], [3.41, 9.776, 1.761], [10.349, 2.059, 7.426], [0.238, 6.731, 5.882], [1.038, 2.282, 0.246], [6.754, 3.171, 2.538], [5.498, 4.969, 7.668], [9.845, 1.374, 9.816], [5.995, 0.279, 5.744], [7.412, 0.136, 3.696], [5.99, 9.162, 3.533], [0.672, 3.409, 2.729], [3.361, 4.082, 1.394], [5.505, 6.482, 10.931], [3.236, 7.954, 10.659], [5.358, 3.731, 10.498], [0.653, 8.208, 11.361]]}}, "structure_relaxed_by_dft": {"cubic_cell_side_angstrom": 11.411, "positions_angstrom": {"Al": [[1.957, 10.026, 7.362], [1.635, 3.206, 4.212], [10.432, 2.437, 5.753], [2.249, 0.925, 0.207], [8.015, 4.232, 1.948], [1.535, 8.148, 9.878], [4.059, 8.043, 6.351], [3.27, 5.257, 2.595], [9.084, 4.957, 10.465], [5.023, 10.809, 6.962], [0.368, 11.149, 4.858], [6.361, 5.03, 10.575], [10.563, 2.865, 9.204]], "Bi": [[2.223, 1.708, 6.932], [0.579, 5.256, 7.608], [10.008, 10.849, 10.989], [9.026, 7.646, 1.563], [4.458, 7.94, 0.899], [9.885, 5.257, 4.323], [0.522, 6.139, 0.799], [1.266, 7.858, 4.53], [3.943, 6.34, 9.151], [6.142, 10.929, 1.176], [6.184, 6.429, 4.102], [7.803, 4.471, 7.502], [6.656, 2.209, 4.581], [3.46, 0.143, 3.49], [4.977, 2.776, 1.481], [5.358, 1.791, 9.338], [9.387, 10.956, 2.941], [8.665, 0.695, 7.992], [6.755, 9.02, 9.14], [2.465, 3.683, 10.497], [1.303, 9.473, 1.67], [9.41, 8.403, 6.027]], "Nb": [[6.693, 9.975, 4.764], [4.271, 4.595, 6.146], [10.97, 2.76, 1.289]], "O": [[9.694, 4.41, 8.769], [0.989, 11.203, 6.489], [10.298, 1.072, 1.342], [8.522, 10.251, 9.423], [0.854, 3.383, 8.899], [4.982, 5.72, 2.508], [5.95, 9.309, 11.209], [2.274, 6.648, 2.106], [3.36, 11.196, 7.359], [9.737, 6.391, 11.333], [4.94, 9.44, 5.807], [7.606, 5.482, 9.415], [2.373, 8.633, 6.306], [2.88, 4.448, 4.141], [8.241, 10.786, 0.997], [6.013, 1.21, 11.263], [7.445, 9.309, 6.479], [3.334, 1.146, 1.58], [11.199, 9.432, 4.759], [10.486, 0.928, 4.86], [8.509, 9.101, 4.145], [4.857, 1.915, 3.49], [1.303, 11.071, 3.344], [5.892, 10.824, 8.491], [1.281, 9.46, 8.816], [4.223, 6.607, 5.391], [9.706, 3.885, 2.144], [8.598, 6.436, 5.663], [5.874, 4.441, 4.958], [1.369, 6.515, 9.182], [2.646, 5.022, 7.094], [4.176, 2.744, 6.505], [10.798, 6.873, 2.485], [8.043, 5.722, 2.919], [10.312, 9.428, 1.555], [3.186, 1.656, 10.261], [10.324, 3.643, 10.993], [0.495, 3.423, 5.569], [7.659, 4.535, 0.268], [9.066, 3.485, 5.359], [2.261, 1.623, 4.765], [1.209, 10.955, 0.189], [7.379, 2.427, 8.351], [4.577, 7.986, 8.022], [3.51, 9.812, 1.629], [10.307, 2.123, 7.477], [11.384, 6.693, 5.635], [1.124, 2.332, 0.134], [7.095, 2.914, 2.557], [5.378, 5.085, 7.564], [9.767, 1.304, 9.753], [5.958, 0.24, 5.752], [7.331, 0.096, 3.681], [5.92, 9.1, 3.341], [0.723, 3.13, 2.724], [3.122, 4.118, 1.236], [5.462, 6.502, 10.739], [3.179, 7.936, 10.555], [5.177, 3.768, 10.26], [0.582, 8.068, 11.356]]}}, "run_times": ["r²SCAN response to a field in our DFT code, 8 runs (98 atoms): 27 to 35 s each on one H100.", "r²SCAN+rVV10 relaxation in our DFT code, 4 runs (98 atoms): 75 to 188 s each on 8 vCPUs (AMD EPYC, Intel Xeon).", "r²SCAN+rVV10 force constants in our DFT code, along moves proposed by the learned potential PET-MAD-S 1.6, 4 runs (98 atoms): 170 to 249 s each on 8 vCPUs (AMD EPYC)."]}